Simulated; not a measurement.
{"formula": "PdTi2Se6", "space_group": "C2/m", "property": "plasma frequency and Fermi velocity", "method": {"name": "r²SCAN+rVV10", "program": "The DFT code and BoltzTraP2 26.3.1", "known_error": "In our tests on 28 metals, its plasma frequencies missed the measured ones by 13% in the median and were mostly too high, most of all in the magnets Fe and FeSn, at 1.7 and 2.6 times the measured."}, "notes": ["BoltzTraP2 interpolated the bands from 2235 irreducible k-points. The sums over the Fermi surface are at 300 K, without spin–orbit coupling. The plasma frequency is Drude's, unscreened. All electrons are taken to have one mean free path λ, which isn't calculated. Correlations that make electrons heavier are left out."], "caution": "Some of these results are doubtful; see the notes after them.", "values": {"plasma_frequency_eV": 2.27, "rms_fermi_velocity_1e5_m_per_s": 4.12, "resistivity_times_mean_free_path_1e-16_ohm_m2": 44.3, "lowest_plasma_frequency_eV": 0.73, "highest_plasma_frequency_eV": 3.76, "resistivity_times_mean_free_path_along_best_axis_1e-16_ohm_m2": 17.2, "resistivity_times_mean_free_path_along_worst_axis_1e-16_ohm_m2": 240}, "structure": {"cell": {"a": 12.518, "b": 3.286, "c": 10.631, "beta": 115.39}, "sites": [["Pd", "2a", 0, 0, 0], ["Ti", "4i", 0.3281, 0, 0.7201], ["Se", "4i", 0.0022, 0, 0.2327], ["Se", "4i", 0.2158, 0, 0.1227], ["Se", "4i", 0.3222, 0, 0.4556]], "relaxed_in": "r²SCAN+rVV10", "starting_structure": "a calculated one from the Alexandria database"}, "ground_state": {"method": "r²SCAN+rVV10", "program": "dft", "energy_above_hull_meV_per_atom": 123, "magnetic_order": "none"}, "notes_on_the_results": {"notes": ["The plasma frequency is 3.76 eV along b, 0.90 at 12° from the normal to the ab plane and 0.73 at 12° from a, with a root mean square of 2.27. On their own k-mesh, these sums have 0.26 states per eV and atom at the Fermi level.", "The resistivity times λ is 17.2 × 10⁻¹⁶ Ω m² along b, 185 at 15° from the normal to the ab plane and 240 at 15° from a, with a harmonic mean of 44.3.", "Its free electrons move almost only along one direction. Such a metal often opens a gap by a Peierls distortion, which needs a larger cell or less symmetry than the relaxation allows."]}, "run_times": {"this_property": ["r²SCAN+rVV10 single point with band energies, 8 runs (9 atoms, 225 k-points): from 16 s (bands at 326 k-points) to 56 s (bands at 842 k-points) on 16 vCPUs (Intel Xeon), summing to 3.4 min.", "BoltzTraP2, band interpolation and Boltzmann transport, 4 runs (9 atoms, 6 bands): from 2 s (111 irreducible k-points) to 19 s (2,235 irreducible k-points) on 4 vCPUs (AMD EPYC), summing to 27 s.", "Together these used 57 vCPU-minutes."]}}